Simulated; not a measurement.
{"formula": "Ce4YN5", "space_group": "I4/mmm", "property": "relaxed structure and formation energy", "method": {"name": "r²SCAN", "program": "dft", "known_error": "On compounds other than oxides and halides in our tests, it missed measured formation enthalpies by 0.06 eV per atom and volumes by 1.6% on average. Its competing phases and elements may have used any of our builds. Put on one zero, their energies agreed within 0.13 meV per atom in nine of ten, but about one magnetic run in fifty ended in another state."}, "notes": ["A learned potential took the relaxation's first steps, and DFT finished it. No distortion of lower symmetry was looked for, except any that an order of spins or orbitals brings, so the crystal may be unstable against one.", "The hull is built from a list of measured and predicted phases of these elements, in the same method. Most of those were relaxed by a learned potential and then loosely by DFT, which in a few left the potential's cell as it was.", "In our tests the cohesive energies of 22 transition metals missed by 0.4 eV per atom on average, and a compound carries its elements' errors in proportion.", "The states at the Fermi level are averaged over about 0.1 eV.", "A label such as Ce1 counts that element's sites, in the structure's order.", "The formation energy is relative to fcc Ce, hcp Y (ferromagnetic in r²SCAN, unlike the real metal; the moments lower that metal by about 40 meV per Y atom) and N₂ molecules.", "Our list of phases has no other structure of this formula, so none was compared.", "r²SCAN leaves the 4f electron of trivalent Ce at the Fermi level, which can make an insulator a metal. A partly filled 4f shell has several states in r²SCAN, and a calculation can end in one that is up to 0.1 eV per atom above the lowest.", "r²SCAN can give a metal moments that are too large, or that the real one lacks, and can choose the wrong order.", "The moment on Ce is the spin alone, without the orbital moment, which opposes the spin and is usually larger."], "caution": "Some of these results are doubtful; see the notes after them.", "structure": {"cell": {"a": 3.568, "c": 25.218}, "sites": [["Ce", "4e", 0, 0, 0.1995], ["Ce", "4e", 0, 0, 0.4019], ["Y", "2a", 0, 0, 0], ["N", "2b", 0, 0, 0.5], ["N", "4e", 0, 0, 0.0969], ["N", "4e", 0, 0, 0.3002]], "relaxed_in": "r²SCAN", "before_relaxation": {"source": "a calculated one from the Alexandria database", "space_group": "I4/mmm", "cell": {"a": 3.552, "c": 25.076}, "sites": [["Ce", "4e", 0, 0, 0.1997], ["Ce", "4e", 0, 0, 0.4012], ["Y", "2a", 0, 0, 0], ["N", "2b", 0, 0, 0.5], ["N", "4e", 0, 0, 0.0979], ["N", "4e", 0, 0, 0.3005]]}}, "values": {"formation_energy_eV_per_atom": -1.739, "energy_above_hull_meV_per_atom": 12, "cohesive_energy_eV_per_atom": 6.13, "band_gap_eV": 0.0, "states_at_fermi_level_per_eV_per_atom": 0.82, "unenhanced_sommerfeld_coefficient_mJ_per_K2_per_mol_of_atoms": 1.94, "density_g_per_cm3": 7.44, "volume_Å3_per_atom": 16.05, "magnetic_order": "antiferromagnetic", "kind_of_order_is_decided_in_this_method": false, "net_moment_μB_per_formula_unit": 0.0, "dimensions_of_bonding": 3, "is_polar": false, "nearest_neighbours_Å": {"Y–N": 2.44, "Ce–N": 2.47}, "neighbours": {"Ce1": "6 N (4 at 2.52, 1 at 2.54 and 1 at 2.59 Å) and 12 Ce (4 at 3.57, 4 at 3.58 and 4 at 3.59 Å) [CeN₆ octahedron]", "Ce2": "6 N (1 at 2.47, 4 at 2.52 and 1 at 2.57 Å), 4 Y at 3.53 Å and 8 Ce (4 at 3.57 and 4 at 3.59 Å) [CeN₆ octahedron]", "Y": "6 N (2 at 2.44 and 4 at 2.52 Å), 8 Ce at 3.53 Å and 4 Y at 3.57 Å [YN₆ octahedron]", "N1": "2 Ce at 2.47 Å and 4 Y at 2.52 Å", "N2": "1 Y at 2.44 Å and 5 Ce (4 at 2.52 and 1 at 2.59 Å)", "N3": "6 Ce (4 at 2.52, 1 at 2.54 and 1 at 2.57 Å)"}, "lowest_mixture_of_other_formulas": [{"formula": "CeN", "space_group": "Fm-3m", "share_of_atoms": 0.8, "formation_energy_eV_per_atom": -1.7, "structure_is_from": "the Materials Project"}, {"formula": "YN", "space_group": "Fm-3m", "share_of_atoms": 0.2, "formation_energy_eV_per_atom": -1.959, "structure_is_from": "the Materials Project"}], "energy_above_that_mixture_meV_per_atom": 12}, "notes_on_the_results": {"notes": ["Through its 6 N, Ce1 shares edges with 12 Ce, and corners with 5 Ce (Ce–N–Ce 180°) and 1 Y. Through its 6 N, Ce2 shares edges with 8 Ce and 4 Y, and corners with 6 Ce (Ce–N–Ce 179 to 180°). Through its 6 N, Y shares edges with 8 Ce and 4 Y, and corners with 2 Ce and 4 Y (Y–N–Y 180°).", "The relaxed crystal is itself among the listed phases, one from Alexandria.", "The magnetic order is undecided, since the lowest states are too close to rank with confidence."]}, "run_times": {"relaxation_and_ground_state": ["The learned potential PET-MAD, first guess at the structure, which DFT may not use (10 atoms): 9 s on 4 vCPUs (AMD EPYC).", "r²SCAN single point, 18 runs: from 13 s (10 atoms, 256 k-points, light settings) to 61 s (20 atoms, 64 k-points, spin-polarised, light settings) on 4 vCPUs (Intel Xeon), summing to 9.7 min.", "r²SCAN single point, 19 runs (spin-polarised): from 12 s (20 atoms, 128 k-points, light settings) to 99 s (40 atoms, 128 k-points, light settings) on 16 vCPUs (Intel Xeon), summing to 10 min.", "r²SCAN relaxation (10 atoms, 256 k-points, spin-polarised, 6 steps): 18 s on 16 vCPUs (Intel Xeon).", "r²SCAN single point with band energies (20 atoms, 288 k-points, bands at 96 k-points, spin-polarised): 67 s on 16 vCPUs (Intel Xeon).", "Together these used 3.8 vCPU-hours."]}}